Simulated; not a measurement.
{"formula": "LaNiO3", "space_group": "Imma", "property": "magnetic ground state among collinear orders", "method": {"name": "r²SCAN+U (U = 2.4 eV on Ni)", "program": "dft", "known_error": "On oxides and halides with a U in our tests, it told rightly whether a magnet has a net moment or is an antiferromagnet in 158 of 184, missed measured ordered moments by 0.3 μB on average, and gave an order to 10 of 11 that really have none. Its competing phases and elements may have used any of our builds. Put on one zero, their energies agreed within 0.13 meV per atom in nine of ten, but about one magnetic run in fifty ended in another state."}, "notes": ["The moments are spins alone, and a site's is that within a sphere whose radius is about 0.4 of its atom's shortest bond.", "A label such as O1 counts that element's sites, in the structure's order.", "The polarisation is averaged over about 0.1 eV."], "caution": "Some of these results are doubtful; see the notes after them.", "values": {"magnetic_order": "ferromagnetic", "kind_of_order_is_decided_in_this_method": true, "net_moment_μB_per_formula_unit": 1.0, "magnetisation_T": 0.2, "site_moments_μB": {"Ni": 1.19, "O1": -0.08, "O2": -0.08}, "spin_polarisation_at_fermi_level_percent": 100, "whole_band_gap_of_the_insulating_spin_eV": 2.57, "list_of_orders": [{"order": "parallel spins", "energy_meV_per_magnetic_atom": 0}, {"order": "spins opposed in half of the Ni–Ni pairs at 3.83 Å, none at 3.86 Å and none at 5.50 Å", "energy_meV_per_magnetic_atom": 37}, {"order": "spins opposed in none of the Ni–Ni pairs at 3.83 Å, half at 3.86 Å and none at 5.50 Å", "energy_meV_per_magnetic_atom": 94}, {"order": "spins opposed in all of the Ni–Ni pairs at 3.83 Å, none at 3.86 Å and none at 5.50 Å", "energy_meV_per_magnetic_atom": 117}, {"order": "spins opposed in all of the Ni–Ni pairs at 3.83 Å, all at 3.86 Å and none at 5.50 Å (0.9 μB on Ni)", "energy_meV_per_magnetic_atom": 445}]}, "structure": {"cell": {"a": 5.401, "b": 7.66, "c": 5.503}, "sites": [["La", "4e", 0, 0.25, 0.4969], ["Ni", "4a", 0, 0, 0], ["O", "4e", 0, 0.25, 0.9367], ["O", "8g", 0.25, 0.0344, 0.25]], "relaxed_in": "r²SCAN+U (U = 2.4 eV on Ni)", "starting_structure": "a calculated one from the Open Quantum Materials Database"}, "measured": ["Measurements find no magnetic order, down to 4 K, by beta-detected NMR, on a single crystal, for the crystal whose published structure has space group R-3c (Karner et al., arXiv:1906.07878, 2019)."], "ground_state": {"method": "r²SCAN+U", "program": "dft", "energy_above_hull_meV_per_atom": 0}, "notes_on_the_results": {"notes": ["By their coarse meshes of k-points, the list's energies can be several meV off.", "The pairs that O bridges at over 140° are Ni–O–Ni at 3.83 Å (159°) and 3.86 Å (164°).", "This is the lowest state found from ten collinear starts. The list's distances and energies, per Ni, are from rougher runs with fewer k-points, on the structure relaxed from parallel spins. With the two compared states relaxed and with the full k-points, the best other state lies 34 meV per Ni higher. The best other state turns over less often than the simplest orders do, as with two layers up and two down, or unevenly, as with one spin in four. Against parallel spins, the lowest of the simplest lies at +110 meV per Ni with the full k-points. The list leaves out further states, from +126 up.", "The electrons with a U may settle in several states, and this is the lowest that a search found in this cell.", "It is a half-metal, with its gap in the minority spin.", "The crystal comes out as a metal with its U, which suits insulators: a U favours moments, and an order of charges or orbitals that would open a gap can be missed."]}}